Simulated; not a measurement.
{"formula": "Fr2NaUCl6", "space_group": "Fm-3m", "property": "magnetic ground state among collinear orders", "method": {"name": "r²SCAN+U (U = 1 eV on uranium)", "program": "dft", "known_error": "On oxides and halides of Ce and uranium we have tested it on only two measured magnets, which are too few to give its error."}, "notes": ["The moments are spins alone, and a site's is that within a sphere whose radius is about 0.4 of its atom's shortest bond.", "The values with spin–orbit coupling rest on a further run, with no atom moved and the spins started along c. All the others leave it out. A small change in an actinide's spin doesn't show that the coupling matters little.", "Nearly all the compounds of Fr from which the hull is built are copies of like elements' compounds, so a missing competing phase is likelier than usual.", "The moments on uranium are the spins alone, without the orbital moment, which opposes the spin and is usually as large or larger. The real moments on uranium, and their order, may be quite different, or they may vanish.", "In our tests on UO₂, CeO₂ and CeF₃, the gap in r²SCAN+U was about 1 to 3 eV too narrow (against the measured gaps in Chen and Kaltsoyannis, J. Phys. Chem. C 126, 11426, 2022; Lukens et al., Chemical Science, 2023; and Itoh et al., Journal of Luminescence, 2009).", "With spin–orbit coupling a gap in r²SCAN+U is usually too narrow, so it needn't be nearer the real one than the gap without."], "caution": "Some of these results are doubtful; see the notes after them.", "values": {"magnetic_order": "ferromagnetic", "kind_of_order_is_decided_in_this_method": false, "net_moment_μB_per_formula_unit": 3.0, "magnetisation_T": 0.1, "site_moments_μB": {"U": 2.71}, "with_spin_orbit": {"sizes_of_spin_moments_μB": {"U": 2.6}, "net_spin_moment_μB_per_formula_unit": 2.9}, "without_it_on_the_same_k_points": {"sizes_of_spin_moments_μB": {"U": 2.71}, "net_spin_moment_μB_per_formula_unit": 3.0}, "list_of_orders": [{"order": "spins opposed in 2/3 of the U–U pairs at 7.80 Å", "energy_meV_per_magnetic_atom": -0.1}, {"order": "spins opposed in half of the U–U pairs at 7.80 Å", "energy_meV_per_magnetic_atom": 0.0}, {"order": "parallel spins", "energy_meV_per_magnetic_atom": 0}, {"order": "no moments", "energy_meV_per_magnetic_atom": 2799}]}, "structure": {"cell": {"a": 11.029}, "sites": [["Fr", "8c", 0.25, 0.25, 0.25], ["Na", "4a", 0, 0, 0], ["U", "4b", 0.5, 0.5, 0.5], ["Cl", "24e", 0.2502, 0, 0]], "relaxed_in": "r²SCAN+U (U = 1 eV on uranium)", "starting_structure": "a guess, made by putting other elements into another crystal's structure, with its cell estimated from like compounds, by learned potentials and a fit to DFT's volumes"}, "ground_state": {"method": "r²SCAN+U", "program": "dft", "energy_above_hull_meV_per_atom": 0}, "notes_on_the_results": {"notes": ["By their coarse meshes of k-points, the list's energies can be several meV off.", "The magnetic order is undecided, since the lowest states are too close to rank with confidence. One of them has opposed spins and no net moment, and the values are for another. The spins lie 7.8 Å or more apart and hardly couple, so they would be paramagnetic at all but the lowest temperatures.", "This is the lowest state found from four collinear starts. The list's distances and energies, per U, are from rougher runs with fewer k-points, on the structure relaxed from parallel spins. With the full k-points, and relaxed only where that promised a gain, the best other state lies within 0.1 meV per U of it. In the list, the state at +2799 is a metal.", "The electrons with a U may settle in several states, and this is the lowest that a search found in this cell."]}}